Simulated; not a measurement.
{"step": "C2H5* → CH3* + CH2*", "face": "W(110)", "about": "Part of a network of reactions for the thermal atomic layer deposition of W on itself. The slab was cut from the crystal at rev-vdW-DF2's lattice (a = 3.172 Å), and is 6.7 Å thick, with its lowest 50% of atoms held. In rev-vdW-DF2's tests of this slab with Cl, CO and an adatom, a finer k-mesh than the energies' moved an energy of adsorption by up to 0.04 eV (2.1%), a wider cell (where the site was the same) by 0.010 eV (0.5%), and more held layers by 0.02 eV (0.8%), where the percentages are of those energies' mean size.", "method": "Plane-wave PAW DFT in our DFT code. rev-vdW-DF2 made the structures and vibrations, from starts that learned potentials proposed, and r²SCAN+rVV10, optB88-vdW and RPBE are single points on those structures. optB88-vdW is close kin to rev-vdW-DF2, so their agreement shows little, and RPBE has no dispersion, so it binds large fragments too weakly. A star marks what is adsorbed. Each fragment is alone in its cell on a clean face, where a film that grows is crowded and rough. Energies are electronic, with no zero-point energy unless they say so. The slab is W64, with its lowest 32 atoms held, in a cell of 1.14 nm² by 22.5 Å, with a dipole correction. Its k-mesh is 3×3 for structures and 3×3 for energies, which are extrapolated from a Gaussian smearing of 0.2 eV. Each energy had a search for lower electronic states. rev-vdW-DF2's also tested for a magnet, and the other methods have spin only where it found one. Wavenumbers are with the slab held still, so by the reduced mass the stretch of a bond to one of its atoms is too low, by up to about half where that atom is much the lighter. Reactants and products are each at their lowest found, and apart, from runs that aren't among those timed here. Atoms count as bonded within 1.22 times the sum of their covalent radii plus 0.1 Å, and hollows of different stacking aren't told apart.", "search": "The learned potential PET-MAD began 18 scans and 40 guesses with the bonds half made, and refined the lowest, which it also tried at 24 other places. Another learned potential climbed from 32 copies of the lowest tops. DFT tried 3 of the lowest paths, and a lower one may exist. Moves between sites and conformers are taken to be faster than the step. One calculator jumped between all these structures, which is the likely cause of any warning on its trajectory's energy.", "known_errors": ["Against 15 barriers of small molecules on Ru, Rh, Ir and NiAl, derived from measurements (three are those of functionals that match molecular beams, one of them RPBE), the mean absolute error was 0.41 eV (46% of the mean size) in rev-vdW-DF2, 0.50 (55%) in r²SCAN+rVV10, 0.35 (39%) in optB88-vdW and 0.16 (18%) in RPBE. On average rev-vdW-DF2 put the 7 from the gas 0.56 eV (77%) too low, the 5 splittings on the surface 0.29 eV (31%) too low and the 3 recombinations 0.28 eV (22%) too high. In rev-vdW-DF2, 29 differences between them of over 0.2 eV (0.87 on average) were 58% off, and 86% had the right sign. So rev-vdW-DF2 missed our pass mark (0.2 eV and 25%, with differences under 50% off and 85% right in sign). RPBE met it. Trends between faces are barely tested. No measured case had a halogen, a precursor or a large ligand, or was on Mo or a silicide.", "A random 162 steps were searched again on PET-MAD alone, about three times as hard and from another seed. In rev-vdW-DF2 its top was over 0.1 eV lower (about 14% of a typical barrier) in 24, and that much higher in 11. Only 10 of the lower ones were converged saddles that lead to the products, and those were at most 0.5 eV lower.", "As a test of the program alone, VASP made r²SCAN+rVV10 single points on the same structures for 1099 steps of smaller fragments without spin. Its barriers differed from our DFT code's by a mean 0.004 eV (0.6% of their mean size), and by at most 0.03."], "outcome": "The top is a saddle that was converged on DFT's forces, with a negative curvature along its mode. DFT relaxations from its two sides gave the structures before and after it. Those could stop at 0.05 eV/Å, so either may be a shelf and no true minimum.", "top_above_the_reactants_eV": {"rev-vdW-DF2": 1.15, "r²SCAN+rVV10": 1.25, "optB88-vdW": 1.13, "RPBE": 1.17, "range": "0.12 eV, 10% of their mean size (0.12 eV without RPBE)"}, "reaction_energy_eV": {"rev-vdW-DF2": -0.6, "r²SCAN+rVV10": -0.73, "optB88-vdW": -0.55, "RPBE": -0.5, "range": "0.23 eV, 39% of their mean size (0.18 eV without RPBE)", "signs": "agree"}, "rates": {"about": "By transition-state theory, at kT/h over the highest in free energy of the top and the two sides, with no tunnelling, diffusion or count of equivalent paths. Where two fragments meet, a constant is per site, and is to be multiplied by both coverages. The adsorbate's atoms vibrate harmonically on a rigid slab, with imaginary modes and those under 50 cm⁻¹ raised to that, which understates the entropy of what is loosely bound.", "°C": [200, 300, 400], "forward": {"rev-vdW-DF2_zero_point_change_to_the_top_eV": -0.12, "rev-vdW-DF2_prefactor_over_the_top_at_300_°C_per_s": "3.2e+13", "log10_rate_constant_per_s": {"rev-vdW-DF2": [2.4, 4.4, 5.9], "r²SCAN+rVV10": [1.3, 3.5, 5.1], "optB88-vdW": [2.6, 4.6, 6.1], "RPBE": [2.2, 4.3, 5.7], "range": [1.3, 1.1, 1.0], "range_without_RPBE": [1.3, 1.1, 1.0]}}, "backward": {"rev-vdW-DF2_zero_point_change_to_the_top_eV": 0.04, "rev-vdW-DF2_prefactor_over_the_top_at_300_°C_per_s": "3.0e+13", "log10_rate_constant_per_s": {"rev-vdW-DF2": [-5.7, -2.3, 0.1], "r²SCAN+rVV10": [-8.1, -4.3, -1.6], "optB88-vdW": [-4.9, -1.7, 0.6], "RPBE": [-4.8, -1.6, 0.7], "range": [3.3, 2.7, 2.3], "range_without_RPBE": [3.2, 2.6, 2.2]}}}, "in_rev-vdW-DF2": {"apart": {"C2H5*": "C to 3 W; H to 1 W (×3); C to 1 W", "CH2*": "C to 3 W; H to 1 W", "CH3*": "C to 3 W"}, "along_the_path": {"before": {"eV_against_the_top_on_the_structures_mesh": -1.11, "parting_C1–C4_Å": 1.53, "bonded": "C to 3 W; H to 1 W (×3); C to 1 W"}, "top": {"eV_against_the_top_on_the_structures_mesh": 0.0, "parting_C1–C4_Å": 2.11, "bonded": "C to 3 W; C to 1 W"}, "after": {"eV_against_the_top_on_the_structures_mesh": -1.55, "parting_C1–C4_Å": 2.92, "bonded": "C to 3 W (×2); H to 1 W (×2)"}}, "at_the_top": {"bonds_to_the_slab_Å": {"C1–W(s)": [2.18, 2.27, 2.31], "C4–W(s)": [2.36]}, "own_bonds_Å": {"C1–H2": 1.13, "C1–H3": 1.11, "C4–H5": 1.11, "C4–H6": 1.09, "C4–H7": 1.09}, "bader_charge_e": -0.77, "bader_charges_e": {"C1": -0.69, "H2": 0.04, "H3": 0.06, "C4": -0.27, "H5": 0.03, "H6": 0.02, "H7": 0.03}, "work_function_eV": {"clean": 5.02, "with_it": 4.57}, "d_band_centre_of_the_bonded_atoms_when_clean_eV": 0.0, "largest_move_of_a_slab_atom_Å": 0.15, "wavenumbers_cm-1": "620i 105 147 223 266 321 333 422 608 739 778 905 1135 1250 1333 1374 2659 2748 2823 3003 3071", "structure_Å": "C1 0.00 0.00 1.55; H2 -0.71 0.66 2.13; H3 0.10 -0.91 2.18; C4 1.67 0.88 2.51; H5 2.64 1.36 2.27; H6 1.87 -0.03 3.08; H7 1.06 1.60 3.07; W(s) -1.21 0.96 0.01; W(s) -0.22 -1.66 0.02; W(s) 1.60 0.91 0.15"}}, "run_times": ["a search for a fragment's poses with the learned potential PET-MAD (71 atoms): 154 s on 16 vCPUs (Intel Xeon).", "a search for a step's saddles with the learned potential PET-MAD (71 atoms): 653 s on 16 vCPUs (Intel Xeon).", "rev-vdW-DF2 search for a saddle and its ends in our DFT code, with the learned potential PET-MAD choosing the steps, 2 runs (71 atoms): 820 to 1,751 s each on 16 vCPUs (AMD EPYC, Intel Xeon).", "rev-vdW-DF2 relaxation of a slab in our DFT code (64 atoms): 78 s on 16 vCPUs (Intel Xeon).", "rev-vdW-DF2 single point on a slab in our DFT code, with a search for lower electronic states, 3 runs (64 to 71 atoms): 35 to 417 s each on 16 vCPUs (AMD EPYC, Intel Xeon).", "r²SCAN+rVV10 single point on a slab in our DFT code, with a search for lower electronic states, 2 runs (64 to 71 atoms): 196 to 315 s each on 16 vCPUs (Intel Xeon).", "optB88-vdW single point on a slab in our DFT code, with a search for lower electronic states, 2 runs (64 to 71 atoms): 46 to 75 s each on 16 vCPUs (AMD EPYC).", "RPBE single point on a slab in our DFT code, with a search for lower electronic states, 2 runs (64 to 71 atoms): 34 to 36 s each on 16 vCPUs (AMD EPYC).", "searches for saddles and their ends with a learned potential, and not DFT (71 atoms): 10 s on one shared H100.", "rev-vdW-DF2 force constants of an adsorbate by finite differences in our DFT code, 2 runs (71 atoms): 631 to 741 s each on 16 vCPUs (AMD EPYC, Intel Xeon)."]}